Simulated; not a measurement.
{"formula": "Zr2CoPt", "space_group": "Pmc2_1", "property": "magnetic ground state among collinear orders", "method": {"name": "r²SCAN", "program": "dft", "known_error": "On metals of V to Ni other than oxides and halides in our tests, it told rightly whether a magnet has a net moment or is an antiferromagnet in 82 of 96, made strong magnets' net moments 14% too large on average, and gave moments to 13 of 22 that have no magnetic order. Its competing phases and elements may have used any of our builds. Put on one zero, their energies agreed within 0.13 meV per atom in nine of ten, but about one magnetic run in fifty ended in another state."}, "notes": ["The moments are spins alone, and a site's is that within a sphere whose radius is about 0.4 of its atom's shortest bond.", "A label such as Zr1 counts that element's sites, in the structure's order.", "The values with spin–orbit coupling rest on a further run, with no atom moved and the spins started along c. All the others leave it out.", "r²SCAN puts the magnetic metals Cr, Fe and Co too low in energy beside many of their compounds, so one that has been made can seem unstable, most of all where that element is among its competing phases.", "Plain r²SCAN's moments in the antiferromagnetic metals that we tested were about right where the measured ones are large, but 1 to 2 μB too high where those are about 2 μB or less. Plain r²SCAN also gives moments, small or large, to many metals that have no magnetic order."], "caution": "Some of these results are doubtful; see the notes after them.", "values": {"magnetic_order": "antiferromagnetic", "kind_of_order_is_decided_in_this_method": true, "net_moment_μB_per_formula_unit": 0.0, "site_moments_μB": {"Zr1": [0.07, -0.07], "Co": [0.93, -0.93]}, "with_spin_orbit": {"sizes_of_spin_moments_μB": {"Co": 0.92}}, "without_it_on_the_same_k_points": {"sizes_of_spin_moments_μB": {"Co": 0.93}}, "list_of_orders": [{"order": "the ground state's order (spins opposed in none of the Co–Co pairs at 3.22 Å, all at 4.27 Å and all at 5.35 Å)", "energy_meV_per_magnetic_atom": -12.4}, {"order": "spins opposed in none of the Co–Co pairs at 3.22 Å, none at 4.27 Å and 1/3 at 5.35 Å", "energy_meV_per_magnetic_atom": -10.4}, {"order": "spins opposed in none of the Co–Co pairs at 3.22 Å, half at 4.27 Å and 2/3 at 5.35 Å", "energy_meV_per_magnetic_atom": -10.0}, {"order": "spins opposed in none of the Co–Co pairs at 3.22 Å, all at 4.27 Å and 2/3 at 5.35 Å", "energy_meV_per_magnetic_atom": -6.3}, {"order": "parallel spins", "energy_meV_per_magnetic_atom": 0}, {"order": "spins opposed in all of the Co–Co pairs at 3.22 Å, none at 4.27 Å and all at 5.35 Å", "energy_meV_per_magnetic_atom": 7.0}]}, "structure": {"cell": {"a": 4.268, "b": 5.363, "c": 6.229}, "sites": [["Zr", "2a", 0, 0.1265, 0], ["Zr", "2b", 0.5, 0.3988, 0.3507], ["Co", "2a", 0, 0.4222, 0.627], ["Pt", "2b", 0.5, 0.102, 0.7132]], "relaxed_in": "r²SCAN", "starting_structure": "a calculated one, made by putting other elements into a structure from the Materials Project or the Crystallography Open Database and relaxing it with the learned potential PET-OMat"}, "ground_state": {"method": "r²SCAN", "program": "dft", "energy_above_hull_meV_per_atom": 73}, "notes_on_the_results": {"notes": ["By their coarse meshes of k-points, the list's energies can be several meV off.", "Spins are parallel out to 3.22 Å, and opposed in all of the Co–Co pairs at 4.27 Å and in all at 5.35 Å. The spins form alternating (110) layers, 3.3 Å apart.", "This is the lowest state found from 14 collinear starts. The list's distances and energies, per Co, are from rougher runs with fewer k-points, on the structure relaxed from parallel spins. With the full k-points, and relaxed only where that promised a gain, this state lies 12.6 meV per Co below parallel spins. Relaxing this order promised next to no gain, so its structure is the one to which the parallel start relaxed. The list leaves out further states, from +4.5 up."]}}